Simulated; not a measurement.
{"formula": "Y2ScRhGa3Ge2", "space_group": "Amm2", "property": "electric field gradients and quadrupole couplings", "method": {"name": "r²SCAN", "program": "dft", "known_error": "In our tests on 74 crystals, 83 quadrupole couplings of various elements lay typically 10% from the measured ones, and within 25% four times in five, though small ones can be far off."}, "notes": ["The gradients are for atoms at rest. Vzz is the tensor's principal value of largest size. A coupling is the size of eQVzz/h, for the isotope's tabulated quadrupole moment Q (Stone, IAEA, INDC(NDS)-0833, 2021). A site's number counts its element's sites in the structure's order."], "caution": "Some of these results are doubtful; see the notes after them.", "values": {"sites": {"Y": {"Vzz_1e21_V_per_m2": 2.43, "asymmetry": 0.34}, "Sc": {"Vzz_1e21_V_per_m2": 1.1, "asymmetry": 0.09, "isotope": "45Sc", "quadrupole_coupling_size_MHz": 5.84, "highest_NQR_line_MHz": 1.25}, "Rh": {"Vzz_1e21_V_per_m2": 3.61, "asymmetry": 0.79}, "Ga1": {"Vzz_1e21_V_per_m2": -8.36, "asymmetry": 0.01, "Vzz_axis": "along a", "isotope": "69Ga", "quadrupole_coupling_size_MHz": 34.6, "highest_NQR_line_MHz": 17.3}, "Ga2": {"Vzz_1e21_V_per_m2": -10.2, "asymmetry": 0.33, "Vzz_axis": "along a", "isotope": "69Ga", "quadrupole_coupling_size_MHz": 42.0, "highest_NQR_line_MHz": 21.4}, "Ge": {"Vzz_1e21_V_per_m2": -10.4, "asymmetry": 0.16, "isotope": "73Ge", "quadrupole_coupling_size_MHz": 49.5, "highest_NQR_line_MHz": 8.23}}}, "structure": {"cell": {"a": 4.155, "b": 11.77, "c": 6.906}, "sites": [["Y", "4d", 0, 0.2058, 0], ["Sc", "2a", 0, 0, 0.3861], ["Rh", "2a", 0, 0, 0.7783], ["Ga", "2b", 0.5, 0, 0.0227], ["Ga", "4e", 0.5, 0.1168, 0.6718], ["Ge", "4e", 0.5, 0.1601, 0.2929]], "relaxed_in": "r²SCAN", "starting_structure": "a calculated one from the Open Quantum Materials Database"}, "ground_state": {"method": "r²SCAN", "program": "dft", "energy_above_hull_meV_per_atom": 4, "magnetic_order": "none"}, "notes_on_the_results": {"notes": ["By Löwdin's projections, Ga1's p orbital along the axis of Vzz holds 0.94 electrons, and the two across it 0.68 each on average; Ga2's p orbital along the axis of Vzz holds 0.95 electrons, and the two across it 0.67 each on average. These counts move charge from anions to cations, so they compare only between sites with like neighbours, and to about 0.03 electron. In our tests such counts followed large changes of a gradient, but not always those of about 10%.", "At Y, Sc, Rh and Ge, a coarser mesh of k-points may change the gradient by up to a quarter, or by 0.04 × 10²¹ V/m² where it is small."]}, "run_times": {"this_property": ["r²SCAN single point with electric field gradients, 2 runs (9 atoms): 19 s (1,152 k-points) and 36 s (2,304 k-points) on 16 vCPUs (AMD EPYC).", "r²SCAN single point (9 atoms, 540 k-points): 51 s on 4 vCPUs (AMD EPYC).", "Together these used 18 vCPU-minutes."]}}